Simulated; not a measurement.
{"material": "amorphous Ge₁₀Te₉₀ oxide", "nominal_atomic_percent": {"Ge": 3.33, "O": 66.67, "Te": 30.0}, "how_its_cells_were_made": "The learned potential PET-MAD-S 1.6 cooled 6 melts of about 100 atoms (starting temperature 2700 to 3300 K) at 60 to 72 K/ps, with its pressure corrected to DFT's, to 45% of their starting temperature, and then to 300 K in a few ps. VASP, in r²SCAN+rVV10 without spin, then relaxed each glass's atoms and volume at 0 K. Springs kept the hot anions from pairing. So fast a quench leaves more disorder than a real glass has, and the composition may really crystallise or unmix.", "cell": "Number 5 of 6. One cell's values scatter about the glass's.", "atoms_in_the_cell": {"Ge": 4, "O": 68, "Te": 30}, "structure": {"method": "A learned potential's quench, last relaxed in r²SCAN+rVV10 by our DFT code.", "cubic_cell_side_angstrom": 11.525, "positions_angstrom": {"Ge": [[3.85, 8.68, 4.58], [10.55, 4.0, 5.04], [8.0, 6.68, 7.22], [11.49, 9.65, 0.17]], "O": [[4.19, 11.18, 1.45], [10.2, 5.89, 0.38], [9.34, 9.83, 2.96], [9.13, 3.01, 5.56], [7.93, 0.16, 11.03], [10.41, 10.44, 6.25], [11.47, 5.56, 5.36], [0.72, 1.79, 9.86], [5.42, 1.22, 11.02], [9.1, 10.67, 8.76], [8.48, 3.2, 11.34], [11.06, 4.01, 9.57], [6.68, 6.26, 8.5], [8.4, 8.14, 8.35], [0.84, 1.02, 2.45], [0.34, 5.71, 2.6], [0.06, 8.17, 1.23], [4.69, 3.25, 7.36], [7.32, 5.18, 6.12], [5.31, 7.96, 3.92], [0.02, 3.17, 6.36], [3.51, 4.76, 0.57], [6.41, 3.0, 4.97], [4.09, 9.55, 6.12], [4.34, 5.3, 3.13], [0.77, 7.79, 6.91], [4.86, 3.55, 9.96], [6.77, 7.52, 6.08], [5.5, 10.77, 8.24], [4.45, 7.77, 8.53], [0.86, 0.74, 5.32], [9.23, 1.66, 1.6], [9.44, 7.25, 6.16], [7.02, 8.85, 1.55], [7.9, 6.98, 10.76], [5.32, 11.06, 4.17], [2.44, 5.27, 6.66], [1.66, 10.23, 0.78], [5.0, 0.82, 6.38], [10.69, 10.93, 1.11], [4.65, 5.75, 5.65], [2.31, 3.75, 8.8], [6.86, 0.22, 1.95], [9.12, 5.24, 7.78], [3.11, 9.76, 3.45], [5.08, 6.51, 10.79], [3.41, 1.17, 8.63], [0.29, 10.41, 10.08], [0.27, 10.19, 3.83], [2.31, 8.01, 10.88], [7.1, 3.16, 2.36], [2.07, 6.55, 8.91], [8.81, 1.83, 9.12], [11.0, 3.06, 3.58], [2.6, 7.01, 1.78], [2.27, 2.92, 4.67], [4.94, 1.85, 3.0], [1.17, 11.47, 7.86], [7.86, 0.79, 6.74], [9.38, 5.2, 4.15], [8.2, 7.53, 3.65], [7.74, 5.45, 1.42], [2.83, 2.27, 0.04], [0.05, 3.11, 0.79], [3.9, 9.9, 10.42], [2.65, 7.43, 4.82], [9.96, 8.93, 10.79], [10.71, 6.76, 9.31]], "Te": [[5.75, 10.56, 6.34], [9.48, 0.68, 7.69], [8.69, 7.04, 0.93], [6.22, 11.2, 0.27], [2.94, 5.52, 4.73], [0.65, 10.38, 5.77], [2.76, 8.38, 9.03], [3.27, 9.3, 0.59], [9.34, 1.42, 11.09], [1.01, 2.88, 2.46], [9.59, 5.26, 9.66], [4.56, 2.98, 0.23], [7.56, 9.31, 3.27], [6.15, 7.61, 9.74], [1.66, 2.24, 6.27], [6.73, 1.62, 3.48], [7.49, 3.3, 6.48], [10.08, 8.92, 8.85], [4.32, 6.23, 1.46], [0.76, 6.06, 7.52], [5.2, 1.3, 8.3], [10.61, 11.44, 2.94], [0.72, 6.4, 0.95], [3.75, 0.14, 3.25], [4.0, 4.59, 8.48], [1.21, 3.52, 10.54], [8.84, 3.68, 1.69], [1.81, 0.16, 9.6], [10.18, 6.9, 4.49], [6.26, 6.3, 4.68]]}}, "density": {"method": "The volume that VASP's r²SCAN+rVV10 gave after the learned potential's quench.", "known_error": "It was 4% from the measured density (root mean square) in 45 oxide glasses and dense films.", "g_per_cm3": 5.65}, "thermal_conductivity": {"method": "Calculated by the harmonic theory of Allen and Feldman, in r²SCAN+rVV10 without spin, by our plane-wave PAW DFT code. That relaxed the cell's atoms again at its volume, to 0.003 eV/Å, and found its force constants by perturbation theory, at 500 eV and Γ. They were interpolated to 4×4×4 wavevectors, with the long-ranged forces of the Born charges. A mode's diffusivity sums its couplings to the others by the heat flux, and we gave that sum's delta function a Gaussian's standard deviation of 0.92 meV, which is four spacings of the lower half of the modes. The modes have Bose–Einstein statistics, and the structure is frozen at every temperature. Anharmonicity, the long free paths of sound waves, any electrons' heat and a film's interfaces are left out.", "known_error": "It usually reads low, and it failed its check on films. For about 55 bulk oxide glasses at room temperature, it gave a median 0.8 of the measured value, and 0.65 to 1.1 for eight in ten. About a quarter of those were measured as diffusivities, which we multiplied by our own heat capacities. For 19 oxide and nitride films the median was 0.8 too, but that range was 0.5 to 1.6, and it predicted the changes between one laboratory's films no better than assuming none. In–Zn and In–Ga–Zn oxides read 0.45 to 0.75, and no oxide of Hf or Zr could be checked. Other temperatures are nearly unchecked, and the cold values can be much lower still, as Si₃N₄'s was at 100 K.", "cautions": ["Some of these results are doubtful; see the notes after them."], "at_300_k_w_per_m_k": 0.563, "along_x_y_and_z_at_300_k_w_per_m_k": [0.512, 0.565, 0.611], "by_temperature_w_per_m_k": {"100 K": 0.323, "150 K": 0.416, "200 K": 0.482, "250 K": 0.529, "300 K": 0.563, "400 K": 0.606, "500 K": 0.63, "600 K": 0.645}, "notes_on_the_results": {"cautions": ["In this cell, some interpolated modes away from Γ are imaginary, and are left out."]}}, "dielectric_response": {"method": "Perturbation theory in r²SCAN+rVV10 by our DFT code, on a shifted 2×2×2 mesh, with the ions' part from the harmonic modes at Γ. One soft mode can dominate that part in a cell.", "known_error": "These weren't themselves checked against measurements. In 356 oxide cells both constants were a median 2% above those of a method in VASP, whose static constant erred by about 25% against measured oxides. That one was 1.6 to 1.8 times too high for five of nine films with much La or Zr, and only 0.4 to 0.6 of the four highest measured constants, those of Nb₂O₅, SrTa₂O₆, LaLuO₃ and a bismuth borate.", "electronic_dielectric_constant": 4.6, "static_dielectric_constant": 24.5, "mean_born_charges_e": {"Ge": 4.21, "O": -2.21, "Te": 4.45}}, "run_times": ["r²SCAN+rVV10 relaxation, perturbation theory with a field and Allen–Feldman sums in our DFT code (102 atoms): 736 s on 16 vCPUs (AMD EPYC)."]}